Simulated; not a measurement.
{"formula": "CaCu3O(PO4)3", "space_group": "P2_1/m", "property": "Bader charges", "method": {"name": "r²SCAN, with Bader's analysis of the density", "program": "our DFT code", "known_error": "In our tests on over 100 crystals, our DFT code's and VASP's mean charges of an element differed by 0.01 e in the median, and by about 0.3 e at most, in perchlorates, where our DFT code's match a calculation with all the electrons."}, "notes": ["Sites are numbered by element in the order of the structure's list, and are given only where an element's atoms differ by 0.05 e or more.", "A Bader charge is not an oxidation state: in a salt it's usually smaller, and in an alloy it also counts how the atoms share the space.", "Our own script averages the atoms' charges, and gives any maximum of the density on a bond between two like atoms of a non-metal or metalloid to those atoms.", "The remaining notes are on the crystal's structure and ground state.", "r²SCAN can choose the wrong magnetic order, or give one to a crystal that really has none."], "caution": "The crystal's structure or ground state is in some doubt; see the notes after the results.", "structure": {"cell": {"a": 7.534, "b": 6.098, "c": 10.027, "beta": 101.3}, "sites": [["Ca", "2e", 0.345, 0.25, 0.8086], ["Cu", "2a", 0, 0, 0], ["Cu", "2e", 0.2992, 0.25, 0.2462], ["Cu", "2e", 0.7602, 0.25, 0.4281], ["P", "2e", 0.2283, 0.25, 0.491], ["P", "2e", 0.7065, 0.25, 0.1135], ["P", "2e", 0.762, 0.25, 0.7438], ["O", "2e", 0.0686, 0.25, 0.375], ["O", "2e", 0.1505, 0.25, 0.0834], ["O", "2e", 0.4037, 0.25, 0.4311], ["O", "2e", 0.5372, 0.25, 0.007], ["O", "2e", 0.636, 0.25, 0.25], ["O", "2e", 0.8477, 0.25, 0.6176], ["O", "2e", 0.9165, 0.25, 0.8739], ["O", "4f", 0.1793, 0.5413, 0.8871], ["O", "4f", 0.2368, 0.0563, 0.5935], ["O", "4f", 0.3591, 0.5522, 0.2435]], "relaxed_in": "r²SCAN", "starting_structure": "a calculated one from the Alexandria database"}, "values": {"mean_charges_e": {"Ca": 1.69, "Cu": 1.45, "P": 3.86, "O": -1.36}, "charges_of_unlike_sites_e": {"Cu1": 1.53, "Cu2": 1.4, "Cu3": 1.43, "O1": -1.47, "O2": -0.89, "O3": -1.34, "O4": -1.48, "O5": -1.29, "O6": -1.4, "O7": -1.35, "O8": -1.44, "O9": -1.37, "O10": -1.41}, "mean_basin_volumes_Å3": {"Ca": 12.2, "Cu": 8.5, "P": 2.8, "O": 13.8}}, "ground_state": {"method": "r²SCAN", "program": "our DFT code", "energy_above_hull_meV_per_atom": 105, "magnetic_order": "antiferromagnetic"}, "notes_on_the_results": {"notes": ["The remaining notes are on the crystal's structure and ground state.", "Started from a learned potential's guess instead, DFT relaxes the crystal into another form, with space group P2_1/m and 11.40 Å³ per atom, which is 13 meV per atom lower, and which the energy above the hull doesn't count.", "Against the structure on which the magnetic orders were first compared, the lowest one's relaxation shifts atoms by up to 0.07 Å.", "Without a U, the gap in r²SCAN of a compound with moments on an open d shell can be several times too narrow."]}, "run_times": {"this_property": ["Our DFT code, r²SCAN single point with Bader charges (40 atoms, 240 k-points, spin-polarised): 5.2 min on 16 vCPUs (AMD EPYC)."]}}